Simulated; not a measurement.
{"formula": "K2AtBr5", "space_group": "P-1", "property": "effective masses", "method": {"name": "r²SCAN+rVV10 without spin–orbit coupling or phonons, as the bare bands' conductivity masses, averaged over each edge's carriers at 300 K", "program": "The DFT code and BoltzTraP2 26.3.1", "known_error": "Without spin–orbit coupling, masses in compounds of Tl, Pb, Bi, Po or At can be far off, and in our tests on two lead chalcogenides were about four times the measured ones or more."}, "notes": ["A carrier's mass is the harmonic mean over directions.", "The distance to the next band is the least at one k-point, among the states within 0.1 eV of the edge.", "Spin–orbit coupling on its heavy atoms can change the masses markedly.", "Values are capped at 50 mₑ. A heavier mass is only rough, and the interpolation's noise can make it far too light.", "Coordinates of k are in the reciprocal axes of the conventional cell.", "The remaining notes are on the crystal's structure and ground state.", "Nearly all the compounds of At from which the hull is built are copies of like elements' compounds, so a missing competing phase is likelier than usual.", "Spin–orbit coupling, left out unless a result names it, is strong in At. In our r²SCAN tests it raised four astatides' formation energies by 0.2 eV per At atom, lowered KAtF₄'s by as much, and narrowed the astatides' gaps by up to 0.9 eV.", "The gap of a halide in r²SCAN+rVV10 is typically 25 to 35% too narrow, by our tests.", "With spin–orbit coupling a gap in r²SCAN+rVV10 is usually too narrow, so it needn't be nearer the real one than the gap without."], "values": {"electron_mass_mₑ": 0.89, "electron_masses_by_direction_mₑ": {"at 25° from the normal to the bc plane": 0.3, "along b": 20, "at 9° from [10−1]": "over 50"}, "electron_density_of_states_mass_mₑ": 6.0, "effective_density_of_conduction_states_at_300_K_per_cm3": 3.7e+20, "conduction_bottom_at": "near k = (0.29, 0.05, −0.12)", "distance_to_the_next_conduction_band_eV": 0.56, "hole_mass_mₑ": 1.2, "hole_masses_by_direction_mₑ": {"at 24° from the normal to the bc plane": 0.46, "at 15° from [01−1]": 3.8, "at 17° from [1−1−1]": 48}, "hole_density_of_states_mass_mₑ": 5.8, "effective_density_of_valence_states_at_300_K_per_cm3": 3.5e+20, "valence_top_at": "near k = (0.23, −0.37, 0.49)", "distance_to_the_next_valence_band_eV": 0.13}, "structure": {"cell": {"a": 6.144, "b": 6.3, "c": 8.887, "alpha": 110.25, "beta": 98.17, "gamma": 106.51}, "sites": [["K", "2i", 0.3671, 0.6461, 0.2648], ["At", "1a", 0, 0, 0], ["Br", "1g", 0, 0.5, 0.5], ["Br", "2i", 0.1485, 0.3144, 0.8487], ["Br", "2i", 0.4301, 0.7679, 0.6713]], "relaxed_in": "r²SCAN+rVV10", "starting_structure": "a guess, made by putting other elements into another crystal's structure, with its cell estimated from like compounds, by learned potentials and a fit to DFT's volumes"}, "ground_state": {"method": "r²SCAN+rVV10", "program": "dft", "energy_above_hull_meV_per_atom": 79, "magnetic_order": "none"}, "notes_on_the_results": {"notes": ["Electrons, whose edge lies at a point near k = (0.29, 0.05, −0.12): 0.30 mₑ at 25° from the normal to the bc plane, 20.0 along b and 130 at 9° from [10−1], with a harmonic mean of 0.89. Their density-of-states mass, with all bands and valleys, is 6.05 mₑ. At the edge's own wavevector, the next band lies 0.83 eV higher. Among the states within 0.1 eV of the edge, that vertical distance falls to about 0.56 eV."]}, "run_times": {"this_property": ["r²SCAN+rVV10 single point with band energies, 5 runs (8 atoms, 40 k-points): from 13 s (bands at 99 k-points) to 29 s (bands at 275 k-points) on 16 vCPUs (Intel Xeon), summing to 2.1 min.", "r²SCAN+rVV10 single point with band energies (8 atoms, 40 k-points, bands at 2 k-points): 29 s on 4 vCPUs (Intel Xeon).", "BoltzTraP2, band interpolation and Boltzmann transport (8 atoms, 3 bands, 634 irreducible k-points): 7 s on 4 vCPUs (AMD EPYC).", "Together these used 36 vCPU-minutes."]}}